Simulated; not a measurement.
{"formula": "Ba3V2O8", "space_group": "R-3m", "property": "Raman spectrum", "method": {"name": "harmonic modes at Γ, from force constants, Born charges and Raman tensors by perturbation theory in r²SCAN, with Placzek's formula for a powder's areas at 532 nm and 300 K, off resonance", "program": "The DFT code, with our own scripts for the modes, their symmetries and their areas", "known_error": "In our tests on 40 insulators, half of 110 measured Raman lines were met within 1.4%, and nine in ten within 7%; the line of largest area was the one that is measured strongest in 8 of 10 crystals (whose spectra we took from memory), and no efficiency was set against a measured one."}, "notes": ["Strongest means of largest area. Widths aren't calculated, and a narrow line may stand taller.", "The remaining notes are on the crystal's structure and ground state.", "In our tests on thirteen oxides of pentavalent V, the gap in r²SCAN was from 13% narrower than the measured one to 30% wider, and more often wider."], "structure": {"cell": {"a": 5.79, "c": 21.345}, "sites": [["Ba", "3a", 0, 0, 0], ["Ba", "6c", 0, 0, 0.2051], ["V", "6c", 0, 0, 0.4072], ["O", "6c", 0, 0, 0.3277], ["O", "18h", 0.161, 0.839, 0.5657]], "relaxed_in": "r²SCAN", "starting_structure": "a measured one from the Crystallography Open Database"}, "values": {"lines_allowed_by_symmetry": 11, "strongest_line_cm-1": 328, "strongest_line_percent_of_area": 44, "strongest_line_efficiency_1e-9_per_cm_per_sr": 300, "total_efficiency_1e-9_per_cm_per_sr": 670, "lines": [{"frequency_cm-1": 102, "symmetry": "Eg", "area_percent_of_strongest": 18, "kinetic_energy_and_motion": "Ba 97%"}, {"frequency_cm-1": 107, "symmetry": "A1g", "area_percent_of_strongest": 4, "kinetic_energy_and_motion": "Ba 93%"}, {"frequency_cm-1": 128, "symmetry": "Eg", "area_percent_of_strongest": 4, "kinetic_energy_and_motion": "O 58%, V 39%; shifts VO₄ groups"}, {"frequency_cm-1": 328, "symmetry": "Eg", "area_percent_of_strongest": 100, "kinetic_energy_and_motion": "O 100%; bends VO₄ groups"}, {"frequency_cm-1": 420, "symmetry": "A1g", "area_percent_of_strongest": 4, "kinetic_energy_and_motion": "O 91%; bends VO₄ groups"}, {"frequency_cm-1": 794, "symmetry": "Eg", "area_percent_of_strongest": 6, "kinetic_energy_and_motion": "O 64%, V 36%; stretches V–O antisymmetrically"}, {"frequency_cm-1": 847, "symmetry": "A1g", "area_percent_of_strongest": 9, "kinetic_energy_and_motion": "O 64%, V 36%; stretches V–O antisymmetrically"}, {"frequency_cm-1": 861, "symmetry": "A1g", "area_percent_of_strongest": 75, "kinetic_energy_and_motion": "O 100%; stretches V–O symmetrically"}], "other_lines_cm-1": [169, 181, 380], "optical_modes_by_where_symmetry_allows_them": {"Raman": "5A1g + 6Eg", "infrared": "5A2u + 6Eu", "neither Raman nor infrared": "A1u + A2g"}, "mean_electronic_permittivity": 3.68}, "ground_state": {"method": "r²SCAN", "program": "dft", "energy_above_hull_meV_per_atom": 0, "magnetic_order": "none"}, "notes_on_the_results": {"notes": ["Of the 11 lines, 8 are described in full. What is described has about 97% of the area, and takes in the 8 strongest.", "A separate calculation of its harmonic spectrum, by frozen waves, found no imaginary mode at its own wavevectors."]}, "run_times": {"this_property": ["r²SCAN DFPT Γ-point phonons, permittivity and Born charges with their ground state (13 atoms, 4×4×4 k-mesh, 4×4×4 k-mesh for the field's response in a reduced basis): 2.5 min on 16 vCPUs (AMD EPYC).", "r²SCAN DFPT Raman tensors and χ⁽²⁾ with their ground state (13 atoms, 3×3×3 k-mesh, 4×4×4 k-mesh for the field's response in a reduced basis): 12 min on 16 vCPUs (Intel Xeon).", "Together these used 3.9 vCPU-hours."]}}